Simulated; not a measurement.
{"formula": "Rb2KInF6", "space_group": "P2_1/c", "property": "Seebeck coefficient against doping and temperature", "of": {"carriers": "electrons"}, "method": {"name": "Boltzmann equation at a constant relaxation time, on r²SCAN's bands with spin–orbit coupling", "program": "The DFT code and BoltzTraP2 26.3.1", "known_error": "In our only tests with gaps over 1 eV in r²SCAN, on three oxides and TiCoSb, whose gaps reach 2.2 eV, it fell short of all 14 measured coefficients, typically by a third. Our checks add no k-points between the lines that a note describes, so a value can occasionally be off by several times what they show, above all where many bands cross near an edge, as in a supercell."}, "notes": ["Each mass is that of one parabolic band with as many electrons and the same conductivity or Seebeck coefficient.", "The values without an axis are for grains of all orientations side by side. In so low a symmetry the axes are the conductivity's principal ones, which are found anew at each doping and temperature.", "While one sign of carrier conducts, the coefficient depends on how the relaxation time changes with energy, and not on its length. The second set of values has scattering in proportion to the density of states, which in doped crystals missed measurements by more, nearly always falling short, and sometimes had the wrong sign.", "The highest power factor is sought among the dopings of 10¹⁷ to 10²¹ per cm³ that give the coefficient the carriers' own sign, and leave the Fermi level within 0.5 eV of the gap.", "Doping only moves the Fermi level in the static crystal's bands, which is crude at 10²¹ per cm³. Phonon drag and polarons are left out, and whether the crystal can be so doped or so heated isn't calculated.", "The remaining notes are on the crystal's structure and ground state.", "The gap of a halide in r²SCAN is typically 25 to 35% too narrow, by our tests."], "structure": {"cell": {"a": 6.389, "b": 6.48, "c": 11.075, "beta": 125.08}, "sites": [["Rb", "4e", 0.259, 0.0378, 0.75], ["K", "2a", 0, 0, 0], ["In", "2d", 0.5, 0, 0.5], ["F", "4e", 0.2035, 0.0247, 0.2772], ["F", "4e", 0.2754, 0.6875, 0.0354], ["F", "4e", 0.3599, 0.2404, 0.0432]], "relaxed_in": "r²SCAN", "starting_structure": "a measured one from the Crystallography Open Database"}, "values": {"net_doping_per_cm3": [1e+18, 1e+19, 1e+20, 1e+21], "seebeck_coefficient_microvolt_per_K": {"300 K": [-422, -230, -78, null], "600 K": [-513, -317, -138, null], "900 K": [-566, -369, -182, null]}, "seebeck_coefficient_with_scattering_by_density_of_states_microvolt_per_K": {"300 K": [-377, -189, -52, null], "600 K": [-466, -271, -100, null], "900 K": [-517, -320, -138, null]}, "seebeck_coefficient_by_axis_microvolt_per_K": {"best conducting": {"300 K": [-422, null, -78, null], "600 K": [-513, -317, -138, null], "900 K": [-566, -369, -182, null]}, "second": {"300 K": [-422, -230, -78, null], "600 K": [-513, -317, -138, null], "900 K": [-566, -369, -182, null]}, "third": {"300 K": [-422, -230, -78, null], "600 K": [-513, -316, -138, null], "900 K": [-566, -369, -182, null]}}, "conductivity_over_relaxation_time_1e18_per_ohm_m_s": {"300 K": [0.048, 0.48, 4.6, null], "600 K": [0.047, 0.47, 4.5, null], "900 K": [0.045, 0.45, 4.4, null]}, "conductivity_over_relaxation_time_by_axis_1e18_per_ohm_m_s": {"best conducting": {"300 K": [0.048, null, 4.7, null], "600 K": [0.047, 0.47, 4.6, null], "900 K": [0.046, 0.46, 4.5, null]}, "second": {"300 K": [0.048, 0.48, 4.6, null], "600 K": [0.047, 0.47, 4.5, null], "900 K": [0.045, 0.45, 4.4, null]}, "third": {"300 K": [0.048, 0.48, 4.6, null], "600 K": [0.047, 0.47, 4.5, null], "900 K": [0.045, 0.45, 4.4, null]}}, "fermi_level_above_the_conduction_band_bottom_eV": {"300 K": [-0.06, 0.01, 0.13, null], "600 K": [-0.18, -0.05, 0.11, null], "900 K": [-0.32, -0.13, 0.08, null]}, "conductivity_mass_in_electron_masses": {"300 K": [0.59, 0.59, 0.61, null], "600 K": [0.6, 0.6, 0.62, null], "900 K": [0.62, 0.62, 0.64, null]}, "seebeck_mass_in_electron_masses": {"300 K": [0.58, 0.58, 0.58, null], "600 K": [0.58, 0.58, 0.59, null], "900 K": [0.59, 0.59, 0.59, null]}, "highest_power_factor_over_relaxation_time_1e10_W_per_m_K2_s": {"300 K": 3.2, "600 K": 8.7, "900 K": 16}, "doping_at_that_power_factor_per_cm3": {"300 K": 4e+19, "600 K": 1e+20, "900 K": 2e+20}, "seebeck_coefficient_at_that_power_factor_microvolt_per_K": {"300 K": -129, "600 K": -136, "900 K": -137}, "gap_of_these_bands_eV": 6.37}, "ground_state": {"method": "r²SCAN", "program": "dft", "energy_above_hull_meV_per_atom": 0, "magnetic_order": "none"}, "notes_on_the_results": {"notes": ["The bands have a gap of 6.37 eV, against a gap of 6.37 eV without spin–orbit coupling.", "Within 0.3 eV of their bottom, the conduction bands have minima at Γ (one valley).", "The sums count the calculated bands' states within 1.2 eV of the band edges, with BoltzTraP2's limit on the Fermi function's argument (fd._FD_XMAX) set to 60. For the second set, our script finds the mean squared velocity at each energy in bins of 0.005 meV, on up to eight randomly shifted k-meshes.", "BoltzTraP2 interpolated the bands from 430 k-points that symmetry leaves distinct, and misses further points near the edges by about 1 meV. The crystal's lattice planes lie up to 9.1 Å apart, so each k-point near a band edge was put on a line of 12 across the zone, at right angles to those planes. As a check, the sums were repeated with lines of half as many, and with a Fourier series that is smoother from one line to the next, each time with other random shifts. That changes the given tables of Seebeck coefficients and conductivities by 5% or less, with a coefficient's size taken as at least 86 μV/K and at most 500. Any that it changes by over 5%, or doesn't give, is null, as is an axis's coefficient wherever its conductivity is. So is any mass or power factor that rests on one, or itself changes by over 10%, or whose best doping isn't settled.", "A Seebeck coefficient is also null where the Fermi level would lie over 0.5 eV beyond the gap, which wasn't calculated."]}, "run_times": {"this_property": ["r²SCAN+SOC single point with band energies, 3 runs (20 atoms, 24 k-points): from 31 s (bands at 35 k-points) to 1.9 min (bands at 114 k-points) on 16 vCPUs (Intel Xeon), summing to 3.1 min.", "r²SCAN+SOC single point with band energies, 2 runs (20 atoms, 24 k-points, bands at 147 k-points): 2.4 to 2.7 min each on 16 vCPUs (Intel Xeon).", "BoltzTraP2, band interpolation and Boltzmann transport, 3 runs (20 atoms, 30 bands): from 28 s (262 irreducible k-points) to 34 s (430 irreducible k-points) on 4 vCPUs (Intel Xeon), summing to 92 s.", "BoltzTraP2, band interpolation and search for valleys (20 atoms, 30 bands, 142 irreducible k-points): 2 s on 4 vCPUs (Intel Xeon).", "Together these used 2.3 vCPU-hours."]}}